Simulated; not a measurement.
{"formula": "InAlSb2", "space_group": "I-42d", "property": "pair of antisites", "of": {"defect": "Al and In on each other's sites", "charge": 0}, "method": {"name": "r²SCAN+rVV10 supercell, relaxed in a fixed cell", "program": "dft", "known_error": "It wasn't checked against measurement; in seven tests a larger cell changed it by up to 0.34 eV, and may change it by more where the two atoms aren't neighbours or leave their sites."}, "notes": ["Two nearby atoms of unlike elements, from among Al, In and Sb, were exchanged in a supercell of 64 atoms that repeats every 12.7 Å, and all atoms were relaxed in the fixed cell.", "Only the neutral defect was calculated, though in a crystal with a gap a charged one may cost less.", "The values leave out spin–orbit coupling.", "The remaining notes are on the crystal's structure and ground state.", "Without spin–orbit coupling, a narrow gap in r²SCAN+rVV10 of a compound of Sb, Te, Hg or Tl can be too wide as well as too narrow.", "With spin–orbit coupling a gap in r²SCAN+rVV10 is usually too narrow, so it needn't be nearer the real one than the gap without."], "values": {"energy_to_exchange_two_nearby_atoms_eV": 0.1}, "structure": {"cell": {"a": 6.335, "c": 12.634}, "sites": [["In", "4a", 0, 0, 0], ["Al", "4b", 0, 0, 0.5], ["Sb", "8d", 0.271, 0.25, 0.125]], "relaxed_in": "r²SCAN+rVV10", "starting_structure": "a calculated one from the Alexandria database"}, "ground_state": {"method": "r²SCAN+rVV10", "program": "dft", "energy_above_hull_meV_per_atom": 0, "magnetic_order": "none"}, "notes_on_the_results": {"notes": ["The cheapest pair is Al–In (4.47 Å), whose exchange takes 0.10 eV.", "The mean distance to the atoms that were nearest to each site goes from 2.67 to 2.80 Å with In on Al's site (4 Sb) and from 2.82 to 2.69 Å with Al on In's site (4 Sb).", "The crystal's gap in r²SCAN+rVV10 is 1.09 eV, and the swap leaves no level deep in it, and no free electrons or holes.", "A learned potential (PET-OMat) gave DFT its first guess, and found no other low minimum by pushing the atoms around this pair, leaving aside any in which it goes back. Further pairs were relaxed only with that potential, which puts In–Sb (2.82 Å) and Al–Sb (2.67 Å) higher, though it can misrank them."]}, "run_times": {"this_property": ["The learned potential PET-OMat, relaxations of a supercell with an antisite pair (64 atoms, 3 defect positions): 24 s on 16 vCPUs (AMD EPYC).", "r²SCAN+rVV10 relaxation in a fixed cell, 2 runs (64 atoms, 9 k-points, 4 steps): 54 to 90 s each on 16 vCPUs (AMD EPYC).", "r²SCAN+rVV10 single point, 3 runs (64 atoms): from 73 s (16 k-points) to 84 s (9 k-points, spin-polarised) on 16 vCPUs (AMD EPYC), summing to 4.0 min.", "r²SCAN+rVV10 single point, 2 runs (8 atoms): 10 s (72 k-points) and 12 s (128 k-points) on 4 vCPUs (AMD EPYC).", "Together these used 1.8 vCPU-hours.", "Its runs, timed or not, include those on the perfect crystal."]}}